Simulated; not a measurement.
{"formula": "CoPS3", "space_group": "C2/m", "property": "relaxed structure and ground state", "method": {"name": "optB88-vdW", "program": "VASP 6.6.1", "in_general": "The crystal is relaxed with density functional theory in VASP, a plane-wave PAW code, using optB88-vdW, a nonlocal van der Waals functional, with spin. DFT starts from a learned potential's guess (PET-MAD or PET-OMat) where that lies near the starting structure, and from the starting structure too where the guess goes far. A few collinear magnetic orders are tried wherever a moment survives, and the relaxation keeps the starting symmetry unless such an order lowers it. All this is at 0 K, for perfectly ordered crystals, without zero-point energy, spin–orbit coupling or a Hubbard U. VASP gives the energies, forces and stresses, and our own optimiser moves the atoms and the cell, with the stress corrected for the finite cutoff.", "caveats": ["This functional's exchange is a GGA's, which makes a magnetic insulator's gap far too narrow, or closes it. In our test rev-vdW-DF2 gave NiCl₂ 1.0 eV, where HSE06 gave 4.2.", "The ground state's runs didn't search the filling of the open d or f shell, so a state of lower energy, perhaps with a gap, may have been missed."]}, "notes": ["This functional's exchange is a GGA's, which makes a magnetic insulator's gap far too narrow, or closes it. In our test rev-vdW-DF2 gave NiCl₂ 1.0 eV, where HSE06 gave 4.2."], "values": {"volume_Å3_per_atom": 17.88, "density_g_per_cm3": 3.46, "formation_energy_eV_per_atom": -0.284, "band_gap_eV": 0.0, "magnetic_order": "antiferromagnetic", "net_spin_moment_μB_per_formula_unit": 0.0, "largest_atomic_spin_moment_μB": 0.75}, "structure": {"cell": {"a": 5.803, "b": 10.038, "c": 6.445, "beta": 107.7}, "sites": [["Co", "4g", 0, 0.1669, 0], ["P", "4i", 0.4384, 0, 0.8209], ["S", "4i", 0.2215, 0, 0.2325], ["S", "8j", 0.2422, 0.1786, 0.7677]], "relaxed_in": "optB88-vdW", "starting_structure": "a calculated one from the Materials Project", "before_relaxation": {"space_group": "C2/m", "cell": {"a": 5.77, "b": 9.993, "c": 6.86, "beta": 106.34}, "sites": [["Co", "4g", 0, 0.1667, 0], ["P", "4i", 0.4443, 0, 0.8357], ["S", "4i", 0.2189, 0, 0.2182], ["S", "8j", 0.25, 0.1773, 0.7826]]}}, "notes_on_the_results": {"notes": ["Relaxed CoPS₃: space group C2/m, 10 atoms in the primitive cell, 17.88 Å³ per atom, 3.46 g/cm³", "Neighbours: Co has 6 S at 2.35 Å [CoS₆ octahedron, angles 87 to 97°]. P has 3 S at 2.10 Å and 1 P at 2.20 Å. S1 has 1 P at 2.10 Å and 2 Co at 2.35 Å. S2 has 1 P at 2.10 Å and 2 Co at 2.35 Å. The shortest Co–Co distance is 3.35 Å.", "The strongest bonds, judged by their lengths, form layers, and the shortest contact between those is P–S at 3.61 Å.", "Formation energy: −0.284 eV per atom, from ferromagnetic hcp Co (space group P6_3/mmc), black P (space group Cmce; measured enthalpies usually start from red P or else from white P, which lies higher) and orthorhombic S₈ (space group Fddd).", "Magnetism: antiferromagnetic, with no net moment. Spins are opposed in 2/3 of the Co–Co pairs at 3.35 Å. The spins form (110) layers 1.6 to 3.2 Å apart, two up and two down. The moments within atomic spheres, whose radii are about 0.4 of each atom's shortest bond and so grow with it, are Co ±0.75 μB.", "This is the lowest state found from 19 collinear starts. On the structure to which parallel spins first relaxed, rougher runs with fewer k-points give the states these energies in meV per Co, by the share of Co–Co pairs that are opposed: this order (2/3 at 3.34 Å, half at 6.43 Å and none at 6.45 Å), −18.4; 2/3 at 3.34 Å, half at 6.43 Å and all at 6.45 Å, −17.3; 2/3 at 3.34 Å, none at 6.43 Å and all at 6.45 Å, −15.9; 2/3 at 3.34 Å, all at 6.43 Å and none at 6.45 Å, −13.9; parallel, 0; all at 3.34 Å, all at 6.43 Å and none at 6.45 Å (0.5 μB on Co), +31. With each relaxed and with the full k-points, this state lies 10.8 meV per Co below the state without moments. The list leaves out further states, from +3.8 up.", "Band gap (optB88-vdW): none, as the valence and conduction bands overlap, by at least 0.20 eV. The density of states at the Fermi level, averaged over about 0.1 eV, is 0.21 per eV per atom."]}, "run_times": {"this_calculation": ["The learned potential PET-OMat, first guess at the structure, which DFT may not use (10 atoms): 9 s on 4 vCPUs (AMD EPYC).", "VASP, optB88-vdW single point, 10 runs (10 atoms, light settings): from 50 s (180 k-points) to 5.3 min (24 k-points, spin-polarised) on 16 vCPUs, summing to 25 min.", "VASP, optB88-vdW single point, 14 runs (20 atoms, spin-polarised, light settings): from 3.1 min (80 k-points) to 10 min (90 k-points) on 32 vCPUs, summing to 74 min.", "The learned potential PET-OMat, finite-difference Hessian to precondition DFT's relaxation, 17 runs: from 8 s to 15 s (both of those: 10 atoms) on 4 vCPUs, summing to 3.1 min.", "VASP, optB88-vdW relaxation, 9 runs (10 atoms): from 7.2 min (5×5×5 k-mesh, spin-polarised, 3 steps) to 74 min (288 k-points, spin-polarised, 13 steps) on 16 vCPUs, summing to 4.2 h.", "VASP, optB88-vdW relaxation, 6 runs (20 atoms, spin-polarised): from 11 min (144 k-points, 3 steps) to 89 min (72 k-points, 10 steps) on 32 vCPUs, summing to 3.9 h.", "VASP, optB88-vdW relaxation, unconverged, 2 runs (10 atoms, spin-polarised, 26 steps): 79 min (5×5×5 k-mesh) and 2.1 h (63 k-points) on 16 vCPUs.", "VASP, optB88-vdW single point with band energies (20 atoms, 144 k-points, bands at 252 k-points, spin-polarised): 34 min on 32 vCPUs (AMD EPYC).", "Together these used 311 vCPU-hours."]}}